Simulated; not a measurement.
{"series": "Loss of L from CuCpL as a neutral molecule, in the gas", "what_changes": "the ligand L", "about": "These values are gathered from the members' own records, and the series may have further members that aren't given here. A pair of members is compared in the methods that have both. The methods disagree on it if two put it in opposite orders, each by more than any stated margin, and it's otherwise too close to tell if one is within that margin. Signs are counted likewise. A percentage is null where the mean size is within the margin. Agreement between methods doesn't show that they're right.", "quantities": [{"quantity": "the reaction's enthalpy at 298 K, in kJ/mol", "methods_and_checks": ["Single points, in Gaussian bases, on PBE0-D3(BJ) structures, with shared vibrational and spin–orbit terms. CCSD(T) is in a triple-zeta basis, with MP2's correction to quadruple zeta. A member may never have been made. The check that follows covers only the members that are marked as within it. On 25 measured binding enthalpies of neutral ligands (mostly CO on transition metals, and amines and ethers on group 13), ωB97M-V is off by a mean of 13 kJ/mol (12%), and misses the marks that were set beforehand."], "members": [{"member": "CuCp(C2H4) (L = C2H4, ethylene)", "note": "It's within the check. ωB97M-V's reaction energy is 32 kJ/mol below CCSD(T)'s 199 (both electronic), so the main value is unsure.", "ωB97M-V": 159.8, "PBE0-D3(BJ)": 180.0, "r²SCAN-D4": 219.2, "ωB97M(2)": 198.2, "CCSD(T)": 192.0}, {"member": "CuCp(vtms) (L = vtms, vinyltrimethylsilane)", "note": "It's within the check. ωB97M-V's reaction energy is 37 kJ/mol below CCSD(T)'s 218 (both electronic), so the main value is unsure.", "ωB97M-V": 173.9, "PBE0-D3(BJ)": 193.7, "r²SCAN-D4": 232.4, "ωB97M(2)": 213.4, "CCSD(T)": 211.2}, {"member": "CuCp(C2Me2) (L = C2Me2, 2-butyne)", "note": "It's within the check. ωB97M-V's reaction energy is 31 kJ/mol below CCSD(T)'s 189 (both electronic), so the main value is unsure.", "ωB97M-V": 152.1, "PBE0-D3(BJ)": 170.7, "r²SCAN-D4": 208.3, "ωB97M(2)": 187.5, "CCSD(T)": 183.6}, {"member": "CuCp(CO) (L = CO, carbonyl)", "note": "It's within the check. ωB97M-V's reaction energy is 31 kJ/mol below CCSD(T)'s 212 (both electronic), so the main value is unsure.", "ωB97M-V": 173.5, "PBE0-D3(BJ)": 205.3, "r²SCAN-D4": 257.9, "ωB97M(2)": 225.9, "CCSD(T)": 204.0}, {"member": "CuCp(N2) (L = N2, dinitrogen)", "note": "It's within the check. ωB97M-V's reaction energy is 29 kJ/mol below CCSD(T)'s 127 (both electronic), so the main value is unsure.", "ωB97M-V": 90.8, "PBE0-D3(BJ)": 117.9, "r²SCAN-D4": 162.8, "ωB97M(2)": 132.3, "CCSD(T)": 120.2}, {"member": "CuCp(CNMe) (L = CNMe, methyl isocyanide)", "note": "It's within the check. ωB97M-V's reaction energy is 34 kJ/mol below CCSD(T)'s 237 (both electronic), so the main value is unsure.", "ωB97M-V": 194.9, "PBE0-D3(BJ)": 221.2, "r²SCAN-D4": 265.4, "ωB97M(2)": 243.2, "CCSD(T)": 229.3}, {"member": "CuCp(PF3) (L = PF3, trifluorophosphine)", "note": "It's within the check. ωB97M-V's reaction energy is 26 kJ/mol below CCSD(T)'s 204 (both electronic), so the main value is unsure.", "ωB97M-V": 168.6, "PBE0-D3(BJ)": 189.3, "r²SCAN-D4": 232.9, "ωB97M(2)": 212.7, "CCSD(T)": 195.1}, {"member": "CuCp(PH3) (L = PH3, phosphine)", "note": "It's within the check.", "ωB97M-V": 162.7, "PBE0-D3(BJ)": 179.7, "r²SCAN-D4": 213.2, "ωB97M(2)": 199.3, "CCSD(T)": 184.1}, {"member": "CuCp(PMe3) (L = PMe3, trimethylphosphine)", "note": "It's within the check. ωB97M-V's reaction energy is 26 kJ/mol below CCSD(T)'s 240 (both electronic), so the main value is unsure.", "ωB97M-V": 205.5, "PBE0-D3(BJ)": 221.7, "r²SCAN-D4": 255.0, "ωB97M(2)": 243.3, "CCSD(T)": 231.6}, {"member": "CuCp(PEt3) (L = PEt3, triethylphosphine)", "note": "It's within the check. ωB97M-V's reaction energy is 28 kJ/mol below CCSD(T)'s 253 (both electronic), so the main value is unsure.", "ωB97M-V": 216.7, "PBE0-D3(BJ)": 233.5, "r²SCAN-D4": 265.6, "ωB97M(2)": 254.0, "CCSD(T)": 244.9}, {"member": "CuCp(NH3) (L = NH3, ammine)", "note": "It's within the check.", "ωB97M-V": 137.0, "PBE0-D3(BJ)": 143.0, "r²SCAN-D4": 161.7, "ωB97M(2)": 159.6, "CCSD(T)": 158.0}, {"member": "CuCp(NMe3) (L = NMe3, trimethylamine)", "note": "It's within the check. ωB97M-V's reaction energy is 31 kJ/mol below CCSD(T)'s 186 (both electronic), so the main value is unsure.", "ωB97M-V": 145.5, "PBE0-D3(BJ)": 147.2, "r²SCAN-D4": 171.0, "ωB97M(2)": 173.2, "CCSD(T)": 176.9}, {"member": "CuCp(py) (L = py, pyridine)", "note": "It's within the check. ωB97M-V's reaction energy is 29 kJ/mol below CCSD(T)'s 183 (both electronic), so the main value is unsure.", "ωB97M-V": 147.7, "PBE0-D3(BJ)": 159.5, "r²SCAN-D4": 191.5, "ωB97M(2)": 179.3, "CCSD(T)": 176.4}, {"member": "CuCp(NCMe) (L = NCMe, acetonitrile)", "note": "It's within the check. ωB97M-V's reaction energy is 28 kJ/mol below CCSD(T)'s 169 (both electronic), so the main value is unsure.", "ωB97M-V": 133.9, "PBE0-D3(BJ)": 153.5, "r²SCAN-D4": 188.6, "ωB97M(2)": 169.3, "CCSD(T)": 162.1}, {"member": "CuCp(OH2) (L = OH2, aqua)", "note": "It's within the check.", "ωB97M-V": 77.7, "PBE0-D3(BJ)": 84.7, "r²SCAN-D4": 103.7, "ωB97M(2)": 90.9, "CCSD(T)": 89.1}, {"member": "CuCp(thf) (L = thf, tetrahydrofuran)", "note": "It's within the check.", "ωB97M-V": 100.2, "PBE0-D3(BJ)": 106.2, "r²SCAN-D4": 127.9, "ωB97M(2)": 115.7, "CCSD(T)": 119.2}, {"member": "CuCp(SMe2) (L = SMe2, dimethyl sulfide)", "note": "It's within the check.", "ωB97M-V": 150.7, "PBE0-D3(BJ)": 164.2, "r²SCAN-D4": 193.3, "ωB97M(2)": 181.9, "CCSD(T)": 173.3}], "agreement": {"margin": 4.0, "all methods": {"on_each_member's_sign": {"agree": 17, "disagree": 0}, "on_each_pair's_order": {"agree": 119, "disagree": 4, "too_close_to_tell": 13}}, "PBE0-D3(BJ) against ωB97M-V": {"on_each_member's_sign": {"agree": 17, "disagree": 0}, "on_each_pair's_order": {"agree": 127, "disagree": 2, "too_close_to_tell": 7}, "mean_difference": 16.5, "mean_absolute_difference_as_percent_of_the_mean_size": 10.8, "mean_absolute_difference_in_changes_between_members_as_percent_of_their_mean_size": 21.8}, "r²SCAN-D4 against ωB97M-V": {"on_each_member's_sign": {"agree": 17, "disagree": 0}, "on_each_pair's_order": {"agree": 122, "disagree": 3, "too_close_to_tell": 11}, "mean_difference": 50.5, "mean_absolute_difference_as_percent_of_the_mean_size": 33.2, "mean_absolute_difference_in_changes_between_members_as_percent_of_their_mean_size": 47.1}, "ωB97M(2) against ωB97M-V": {"on_each_member's_sign": {"agree": 17, "disagree": 0}, "on_each_pair's_order": {"agree": 126, "disagree": 1, "too_close_to_tell": 9}, "mean_difference": 34.6, "mean_absolute_difference_as_percent_of_the_mean_size": 22.7, "mean_absolute_difference_in_changes_between_members_as_percent_of_their_mean_size": 27.3}, "CCSD(T) against ωB97M-V": {"on_each_member's_sign": {"agree": 17, "disagree": 0}, "on_each_pair's_order": {"agree": 125, "disagree": 0, "too_close_to_tell": 11}, "mean_difference": 27.0, "mean_absolute_difference_as_percent_of_the_mean_size": 17.7, "mean_absolute_difference_in_changes_between_members_as_percent_of_their_mean_size": 16.6}}}, {"quantity": "the length of the bond that breaks, in Å", "methods_and_checks": ["Relaxed in PBE0-D3(BJ), in the DFT code. On 33 measured gas-phase bond lengths, PBE0-D3(BJ) is off by a mean of 0.009 Å (0.5%), and passes the marks that were set beforehand."], "members": [{"member": "CuCp(CO) (L = CO, carbonyl)", "PBE0-D3(BJ)": 1.753}, {"member": "CuCp(N2) (L = N2, dinitrogen)", "PBE0-D3(BJ)": 1.784}, {"member": "CuCp(CNMe) (L = CNMe, methyl isocyanide)", "PBE0-D3(BJ)": 1.782}, {"member": "CuCp(PF3) (L = PF3, trifluorophosphine)", "PBE0-D3(BJ)": 2.044}, {"member": "CuCp(PH3) (L = PH3, phosphine)", "PBE0-D3(BJ)": 2.096}, {"member": "CuCp(PMe3) (L = PMe3, trimethylphosphine)", "PBE0-D3(BJ)": 2.111}, {"member": "CuCp(PEt3) (L = PEt3, triethylphosphine)", "PBE0-D3(BJ)": 2.114}, {"member": "CuCp(NH3) (L = NH3, ammine)", "PBE0-D3(BJ)": 1.94}, {"member": "CuCp(NMe3) (L = NMe3, trimethylamine)", "PBE0-D3(BJ)": 1.961}, {"member": "CuCp(py) (L = py, pyridine)", "PBE0-D3(BJ)": 1.887}, {"member": "CuCp(NCMe) (L = NCMe, acetonitrile)", "PBE0-D3(BJ)": 1.807}, {"member": "CuCp(OH2) (L = OH2, aqua)", "PBE0-D3(BJ)": 1.96}, {"member": "CuCp(thf) (L = thf, tetrahydrofuran)", "PBE0-D3(BJ)": 1.944}, {"member": "CuCp(SMe2) (L = SMe2, dimethyl sulfide)", "PBE0-D3(BJ)": 2.123}]}]}